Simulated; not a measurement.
{"formula": "Bi4Ti3O12", "space_group": "Cc", "property": "lattice thermal conductivity", "of": {"temperature_K": 600}, "method": {"name": "the phonons' Boltzmann equation with three-phonon, four-phonon and isotope scattering, and wave-like tunnelling between branches, on forces from r²SCAN", "program": "The DFT code, phono3py 4.13 and FourPhonon 1.3, with our own scripts for the force constants", "known_error": "In our tests near 300 K, some in PBEsol, crystals that were too anharmonic for this method or had imaginary modes came out at 0.3 to 4 times the measured value."}, "notes": ["The crystal is taken as perfectly ordered, and any mixing of its elements on one kind of site, as in a solid solution, would usually lower the conductivity, and greatly if their masses differ widely.", "An element's sites are numbered in the order in which the structure lists them.", "Wavevectors q are in the reciprocal axes of the conventional cell.", "The vibrations are calculated without spin–orbit coupling, which can shift them with such heavy atoms.", "The remaining notes are on the crystal's structure and ground state.", "With spin–orbit coupling a gap in r²SCAN is usually too narrow, so it needn't be nearer the real one than the gap without."], "caution": "Some of these results are doubtful; see the notes after them.", "structure": {"cell": {"a": 33.182, "b": 5.397, "c": 5.457, "beta": 90.08}, "sites": [["Bi", "4a", 0, 0.2411, 0], ["Bi", "4a", 0.0768, 0.2506, 0.4926], ["Bi", "4a", 0.2231, 0.2552, 0.474], ["Bi", "4a", 0.3564, 0.2501, 0.4682], ["Ti", "4a", 0.161, 0.2487, 0.9239], ["Ti", "4a", 0.2917, 0.2468, 0.9266], ["Ti", "4a", 0.4182, 0.2478, 0.921], ["O", "4a", 0.0394, 0.4969, 0.2196], ["O", "4a", 0.0395, 0.0021, 0.7149], ["O", "4a", 0.1088, 0.2155, 0.9177], ["O", "4a", 0.1687, 0.4665, 0.6263], ["O", "4a", 0.1787, 0.0148, 0.1738], ["O", "4a", 0.234, 0.3142, 0.879], ["O", "4a", 0.2844, 0.0405, 0.6053], ["O", "4a", 0.3014, 0.4702, 0.1718], ["O", "4a", 0.3503, 0.1766, 0.8757], ["O", "4a", 0.4014, 0.4706, 0.1771], ["O", "4a", 0.4148, 0.0499, 0.6033], ["O", "4a", 0.471, 0.301, 0.9094]], "relaxed_in": "r²SCAN", "starting_structure": "a calculated one from the Materials Project"}, "values": {"conductivity_W_per_m_K": null}, "ground_state": {"method": "r²SCAN", "program": "dft", "energy_above_hull_meV_per_atom": 0, "magnetic_order": "none"}, "notes_on_the_results": {"notes": ["The conductivity isn't settled, since at 600 K the calculated widths of its phonons are on average 17.4% of their frequencies, counting none as over 100%, and we trust this perturbation theory only up to 8%. The fitted force constants give no imaginary phonon.", "The solution itself came to 1.25 W/(m K), as a mean over directions. That and the figures below may be far off, and count as no values. In our tests, crystals that were too anharmonic mostly came out at 0.4 to 0.9 times their measured conductivities, but CuI at 4 times. The force constants were fitted to the forces in 142 randomly displaced supercells, with Born charges found by perturbation theory with r²SCAN.", "By direction, the solution came to 0.93 W/(m K) along a, 1.45 along b and 1.36 along c. These values by direction aren't settled, since the mesh of phonons is too coarse for them.", "The heat capacity is 3.02 MJ/(m³ K). In displacements as large as classical thermal motion's, the cubic forces are 20% of the harmonic ones. The strongest bonds set that figure, which says little of a loosely held atom. Over all the modes, most of which carry little heat, the phonons' widths are on average 17.4% of their frequencies. Four-phonon collisions make 28% of the scattering of those that carry the heat.", "Half of the heat is carried by phonons below 178 cm⁻¹, and nine tenths below 639, in a spectrum that reaches 871. Half is carried by free paths of over 0.26 nm, in modes that hold 8.4% of the heat capacity. Half is carried by phonons that are faster than 1.4 km/s, and half by those that live longer than 0.15 ps. These medians follow whichever modes still carry the heat, so more scattering can raise them.", "By frequency, in steps of 100 cm⁻¹ from zero, the shares of the heat are 39, 13, 12, 12, 7, 5, 4 and 5%, with 2% above 800. By branch, counted from the lowest at each wavevector, the first 6 carry 7, 8, 7, 3, 2 and 0%, and the other 108 together 73%.", "These are the 8 modes with the largest shares of the heat on this mesh of 150 wavevectors, each with its number of equivalent wavevectors, its frequency, speed and lifetime, and their joint share: branch 3 at q = (1/3, 0, 0), ×2, 13 cm⁻¹, 3.9 km/s, 6.3 ps, 2.5%; branch 2 at q = (1/3, 0, 0), ×2, 9 cm⁻¹, 2.7 km/s, 12 ps, 2.5%; branch 1 at q = (1/3, 0, 0), ×2, 8 cm⁻¹, 2.4 km/s, 12 ps, 1.8%; branch 2 at q = (1/3, 1/5, 0), ×4, 31 cm⁻¹, 1.6 km/s, 1.3 ps, 1.1%; branch 9 at q = (0, 0, 1/5), ×2, 59 cm⁻¹, 2.8 km/s, 0.73 ps, 1.1%; branch 2 at q = (0, 1/5, 0), ×2, 31 cm⁻¹, 1.8 km/s, 1.5 ps, 0.9%; branch 3 at q = (1, 1/5, 0), ×2, 33 cm⁻¹, 1.8 km/s, 2.4 ps, 0.8%; branch 2 at q = (2/3, 0, 0), ×2, 18 cm⁻¹, 2.3 km/s, 3.9 ps, 0.8%. The modes nearest Γ also stand for the longer waves that the mesh misses, so their shares, and those of the lowest frequencies, depend on the mesh. The four-phonon rates are sampled at random, so the lifetime and share of a mode that is scattered mostly that way can be far off.", "It would be 7% higher without four-phonon scattering, the same with one isotope of each element, and the same by relaxation times, which treat every collision as resisting the flow. Tunnelling between modes gives 88% of it, or 1.1 W/(m K), which is left out of the shares of the heat above. In grains of 100 nm, whose walls scatter every phonon, it is 1.25 W/(m K), or 100% as much. That includes 1.1 W/(m K) of tunnelling, which was calculated again with the walls' scattering added to the modes' widths. Of the heat in those grains, tunnelling aside, half is carried below 176 cm⁻¹ and nine tenths below 638, and the lowest three branches carry 22%. Tunnelling isn't calculated again for the mean values without four-phonon scattering and with one isotope of each element, but is held at 1.1 W/(m K).", "By the fitted force constants, the lowest optical mode at Γ is 25 cm⁻¹, moving the atoms mostly along b, with 85% of its kinetic energy on Bi (32% on Bi1 and 31% on Bi2); and the lowest mode of the waves that double the cell, at the zone-boundary point q = (1, 0, 0), is 18 cm⁻¹, moving the atoms mostly along b, with 89% of its kinetic energy on Bi (42% on Bi2 and 36% on Bi1). Under 40 cm⁻¹ the fit can be off by tens of cm⁻¹, and can hide a weak instability. A mode can be low because its atoms are heavy, so these shares needn't show which atom is held most loosely.", "At 600 K its phonons are strongly damped. Heat then also shifts their frequencies, which is left out, and can change the value by a third or more.", "A separate calculation of its harmonic spectrum, by frozen waves, found no imaginary mode at its own wavevectors.", "The remaining notes are on the crystal's structure and ground state.", "The ground state's band edges weren't searched for again with spin–orbit coupling, so its gap with that may be too wide.", "Without spin–orbit coupling, a wide gap in r²SCAN of an oxide of Bi is typically within about 10% of the measured edge of absorption."]}, "run_times": {"this_property": ["Drawing of randomly displaced supercells: 7 s on 4 vCPUs (Intel Xeon).", "r²SCAN single point, 76 runs: from 16 s (114 atoms, 2 k-points) to 4.3 min (152 atoms, 4 k-points) on 4 vCPUs, summing to 2.0 h.", "r²SCAN single point, 63 runs: from 8 s (114 atoms, 2 k-points) to 56 s (152 atoms, 6 k-points) on 16 vCPUs, summing to 29 min.", "r²SCAN single point, 7 runs: from 3 s (190 atoms, 1 k-point) to 5 s (190 atoms, 4 k-points) on one H100 GPU, summing to 26 s.", "r²SCAN DFPT permittivity and Born charges with their ground state (38 atoms, 30 k-points, further k-points of its own for the field's response): 7 s on one H100 GPU.", "phono3py and FourPhonon, phonon Boltzmann transport with three-phonon scattering and randomly sampled four-phonon processes, after a fit of force constants to given forces (38 atoms, 150 three-phonon q-points): 24 min on 32 vCPUs (AMD EPYC).", "Together these used 29 vCPU-hours and 33 s of an H100."]}}